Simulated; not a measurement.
{"formula": "TbAsS", "space_group": "Pnma", "property": "relaxed structure and formation energy", "method": {"name": "r²SCAN", "program": "our DFT code", "known_error": "On compounds of trivalent lanthanides with 4f in the core in our tests, it missed measured volumes by 1.5% and five formation enthalpies by 0.1 eV per atom on average. Its competing phases and elements may have used one too. Put on one zero, their energies agreed within 0.13 meV per atom in nine of ten, but about one magnetic run in fifty ended in another state."}, "notes": ["A learned potential took the relaxation's first steps, and DFT finished it. No distortion of lower symmetry was looked for, except any that an order of spins or orbitals brings, so the crystal may be unstable against one.", "The hull is built from a list of measured and predicted phases of these elements, in the same method. Most of those were relaxed by a learned potential and then loosely by DFT, which in a few left the potential's cell as it was.", "Tb is calculated as trivalent, with its 4f electrons held in the core, so their moment and levels are left out. Its PAW file is pslibrary's, regenerated with an added f projector that was set by agreement with VASP."], "caution": "Some of these results are doubtful; see the notes after them.", "values": {"formation_energy_eV_per_atom": -1.812, "energy_above_hull_meV_per_atom": 0, "band_gap_eV": 0.0, "states_at_fermi_level_per_eV_per_atom": 0.005, "unenhanced_sommerfeld_coefficient_mJ_per_K2_per_mol_of_atoms": 0.012, "density_g_per_cm3": 7.03, "volume_Å3_per_atom": 20.95, "magnetic_order_without_4f_moments": "none", "dimensions_of_bonding": 3, "is_polar": false, "nearest_neighbours_Å": {"As–As": 2.53, "Tb–S": 2.8}, "neighbours": {"Tb": "5 S (2 at 2.80, 2 at 2.81 and 1 at 2.85 Å) and 4 As (1 at 3.08, 2 at 3.16 and 1 at 3.17 Å)", "As": "4 As (2 at 2.53 and 2 at 2.92 Å, the nearest two 98° apart) and 4 Tb (1 at 3.08, 2 at 3.16 and 1 at 3.17 Å)", "S": "5 Tb (2 at 2.80, 2 at 2.81 and 1 at 2.85 Å)"}, "shortest_distances_of_other_pairs_Å": {"Tb–Tb": 3.82}, "lowest_mixture_of_other_formulas": [{"formula": "Tb2S3", "space_group": "Pnma", "share_of_atoms": 0.556, "formation_energy_eV_per_atom": -2.403, "structure_is_from": "the Materials Project"}, {"formula": "TbAs", "space_group": "Fm-3m", "share_of_atoms": 0.222, "formation_energy_eV_per_atom": -1.816, "structure_is_from": "the Materials Project"}, {"formula": "As", "share_of_atoms": 0.222}], "energy_above_that_mixture_meV_per_atom": -74}, "structure": {"cell": {"a": 17.026, "b": 3.822, "c": 3.862}, "sites": [["Tb", "4c", 0.1456, 0.25, 0.2336], ["As", "4c", 0.0015, 0.25, 0.7145], ["S", "4c", 0.313, 0.25, 0.2363]], "relaxed_in": "r²SCAN", "before_relaxation": {"source": "a calculated one from the Open Quantum Materials Database", "space_group": "Pnma", "cell": {"a": 17.06, "b": 3.837, "c": 3.867}, "sites": [["Tb", "4c", 0.1459, 0.25, 0.2362], ["As", "4c", 0.0012, 0.25, 0.7212], ["S", "4c", 0.3132, 0.25, 0.238]]}}, "notes_on_the_results": {"notes": ["The states at the Fermi level are averaged over about 0.1 eV. The mesh of k-points doesn't resolve so few, so they and the Sommerfeld coefficient are only rough.", "The formation energy is relative to hcp Tb (with weak ferromagnetic 5d moments in r²SCAN; another order or stacking of that metal may lie slightly lower), black As (not its usual form) and orthorhombic S₈.", "Only estimates put some other structures of this formula higher, so one may still be lower. They rest on stored DFT results in VASP's r²SCAN, shifted by a fit to the scale of our DFT code's r²SCAN. Only the shift depends on structures that a learned potential relaxed. The nearest are in space groups Cmce and P4/nmm, and are estimated to lie about 5 and 10 meV per atom higher.", "The relaxed crystal is itself among the listed phases, one built by analogy with a form of GdAsS.", "Formation energies here have false steps from one lanthanide to the next. The energy above the hull mostly cancels these steps. These calculations overstate the lanthanides' contraction. In our r²SCAN tests against measured cells, insulators' volumes were typically 2% too large with Pr or Nd and 1 to 2% too small with Dy to Tm, against 0.5% too large with Y, La or Lu.", "No lower state came from starting with parallel spins.", "Any gap is under 0.05 eV, as the valence and conduction bands touch or nearly do. They are at most 0.02 eV apart.", "Its bands, in r²SCAN, touch or overlap only slightly, and that functional can close a real gap.", "In r²SCAN the crystal came out without moments, but a metal with much Tb can have a lower state with weak 5d moments, as the element has. Its formation energy, and any height above the hull, would then be slightly too high."]}, "run_times": {"relaxation_and_ground_state": ["The learned potential PET-OMat, first guess at the structure, which DFT may not use (12 atoms): 11 s on 4 vCPUs (AMD EPYC).", "Our DFT code, r²SCAN single point, 6 runs (12 atoms): from 11 s (40 k-points, spin-polarised) to 33 s (324 k-points) on 4 vCPUs (AMD EPYC), summing to 2.1 min.", "Our DFT code, r²SCAN relaxation (12 atoms, 72 k-points, 8 steps): 24 s on 4 vCPUs (AMD EPYC).", "Our DFT code, r²SCAN relaxation (12 atoms, 324 k-points, 6 steps): 18 s on 16 vCPUs (AMD EPYC).", "Our DFT code, r²SCAN single point with band energies, 4 runs (12 atoms, 98 k-points): from 9 s (bands at 57 k-points) to 16 s (bands at 542 k-points) on 16 vCPUs (AMD EPYC), summing to 49 s.", "Our DFT code, r²SCAN single point with band energies, 2 runs (12 atoms, 98 k-points): 17 s (bands at 51 k-points) and 21 s (bands at 37 k-points) on 4 vCPUs (AMD EPYC).", "Together these used 31 vCPU-minutes."]}}